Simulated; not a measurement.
{"formula": "C14H12F2MnO6", "space_group": "P2_1/c", "property": "one free layer's structure and bands, and the energy to peel it off the crystal", "method": {"name": "r²SCAN+rVV10, with HSE06 for the gap that is marked so", "program": "dft", "known_error": "Layers with moments or a Hubbard U are all but untested against measurement, and in our tests of r²SCAN+rVV10 on others its exfoliation energies lay within the wide scatter of measurements for three crystals and 35% under the one measurement for a fourth, the gaps of 11 monolayers were on average a fifth narrower than tunnelling spectra give on a substrate (which itself narrows them), and the ionisation energies of three dichalcogenides were within 0.15 eV of the usual values on a substrate, so that with the narrow gaps their affinities came out 0.4 to 0.6 eV too large, while wide-gap BN's ionisation energy was 1.5 eV too small. Those tests were all without HSE06."}, "notes": ["X lies along the layer's a, and Y along its b.", "The layer's values leave out spin–orbit coupling.", "The free layer keeps the order of spins that it has within the crystal, though the crystal as a whole is antiferromagnetic, and no other was tried.", "The shortest contact between the crystal's layers is H–F.", "The layer was relaxed with about 14 Å of vacuum between its images, keeping its symmetry, and wasn't tested for distortions or unstable vibrations. Its cell is converged to about 0.3% by its stress, with any steps made between relaxations in fixed cells.", "The space group and the ground state are the bulk crystal's, as are the sizes of the errors in the later notes, though their warnings about the method hold for the layer too.", "The remaining notes are on the crystal's structure and ground state.", "Without a U, the gap in r²SCAN+rVV10 of a compound with moments on an open d shell can be several times too narrow.", "r²SCAN+rVV10 can choose the wrong magnetic order, or give one to a crystal that really has none."], "caution": "Some of these results are doubtful; see the notes after them.", "structure": {"free_layer": {"layer_group_in_its_standard_setting": "p2_1/b11", "cell": {"a": 6.809, "b": 7.026, "gamma": 89.98}, "columns": ["element", "x", "y", "height_Å", "moment_within_its_sphere_μB"], "atoms": [["Mn", 0.0, 0.0, 0.0, 4.19], ["Mn", 0.5, 0.5, 0.0, -4.19], ["H", 0.4009, 0.1782, -6.31, 0.0], ["H", 0.1, 0.6763, -6.305, 0.0], ["H", 0.7917, 0.122, -5.356, 0.0], ["H", 0.7098, 0.6253, -5.355, 0.0], ["H", 0.4742, 0.2522, -3.896, 0.0], ["H", 0.0262, 0.7494, -3.891, 0.0], ["H", 0.8644, 0.1893, -2.953, 0.0], ["H", 0.6367, 0.692, -2.951, 0.0], ["H", 0.6286, 0.9116, -1.141, 0.0], ["H", 0.8718, 0.4111, -1.14, 0.0], ["H", 0.6455, 0.1091, -0.456, 0.0], ["H", 0.855, 0.6086, -0.453, 0.0], ["H", 0.145, 0.3914, 0.453, 0.0], ["H", 0.3545, 0.8909, 0.456, 0.0], ["H", 0.1282, 0.5889, 1.14, 0.0], ["H", 0.3714, 0.0884, 1.141, 0.0], ["H", 0.3633, 0.308, 2.951, 0.0], ["H", 0.1356, 0.8107, 2.953, 0.0], ["H", 0.9738, 0.2506, 3.891, 0.0], ["H", 0.5258, 0.7478, 3.896, 0.0], ["H", 0.2902, 0.3747, 5.355, 0.0], ["H", 0.2083, 0.878, 5.356, 0.0], ["H", 0.9, 0.3237, 6.305, 0.0], ["H", 0.5991, 0.8218, 6.31, 0.0], ["C", 0.0936, 0.1491, -5.925, 0.0], ["C", 0.4077, 0.6503, -5.922, 0.0], ["C", 0.2866, 0.1831, -5.558, 0.0], ["C", 0.2144, 0.6824, -5.554, 0.0], ["C", 0.9396, 0.1524, -5.019, 0.0], ["C", 0.5617, 0.6548, -5.017, 0.0], ["C", 0.3258, 0.2232, -4.229, 0.0], ["C", 0.1749, 0.7221, -4.224, 0.0], ["C", 0.9812, 0.191, -3.689, 0.0], ["C", 0.5199, 0.693, -3.687, 0.0], ["C", 0.1741, 0.2282, -3.288, 0.0], ["C", 0.3266, 0.7285, -3.285, 0.0], ["C", 0.2195, 0.274, -1.876, 0.0], ["C", 0.281, 0.7739, -1.872, 0.0], ["C", 0.719, 0.2261, 1.872, 0.0], ["C", 0.7805, 0.726, 1.876, 0.0], ["C", 0.6734, 0.2715, 3.285, 0.0], ["C", 0.8259, 0.7718, 3.288, 0.0], ["C", 0.4801, 0.307, 3.687, 0.0], ["C", 0.0188, 0.809, 3.689, 0.0], ["C", 0.8251, 0.2779, 4.224, 0.0], ["C", 0.6742, 0.7768, 4.229, 0.0], ["C", 0.4383, 0.3452, 5.017, 0.0], ["C", 0.0604, 0.8476, 5.019, 0.0], ["C", 0.7856, 0.3176, 5.554, 0.0], ["C", 0.7134, 0.8169, 5.558, 0.0], ["C", 0.5923, 0.3497, 5.922, 0.0], ["C", 0.9064, 0.8509, 5.925, 0.0], ["O", 0.3898, 0.3264, -1.573, -0.01], ["O", 0.1103, 0.8252, -1.567, 0.01], ["O", 0.7185, 0.0187, -1.016, 0.01], ["O", 0.7819, 0.5182, -1.012, -0.01], ["O", 0.0807, 0.2591, -1.009, 0.01], ["O", 0.4201, 0.7598, -1.005, -0.01], ["O", 0.5799, 0.2402, 1.005, -0.01], ["O", 0.9193, 0.7409, 1.009, 0.01], ["O", 0.2181, 0.4818, 1.012, -0.01], ["O", 0.2815, 0.9813, 1.016, 0.01], ["O", 0.8897, 0.1748, 1.567, 0.01], ["O", 0.6102, 0.6736, 1.573, -0.01], ["F", 0.0542, 0.1086, -7.208, 0.0], ["F", 0.4473, 0.6103, -7.206, 0.0], ["F", 0.5527, 0.3897, 7.206, 0.0], ["F", 0.9458, 0.8914, 7.208, 0.0]], "relaxed_in": "r²SCAN+rVV10"}, "bulk_crystal": {"cell": {"a": 14.227, "b": 6.531, "c": 7.251, "beta": 96.27}, "sites": [["Mn", "2a", 0, 0, 0], ["H", "4e", 0.0731, 0.1184, 0.4032], ["H", "4e", 0.0784, 0.1086, 0.6173], ["H", "4e", 0.2286, 0.0778, 0.9271], ["H", "4e", 0.2489, 0.0734, 0.391], ["H", "4e", 0.394, 0.0915, 0.09], ["H", "4e", 0.4122, 0.0597, 0.5631], ["C", "4e", 0.1329, 0.7454, 0.7984], ["C", "4e", 0.2296, 0.7484, 0.3983], ["C", "4e", 0.27, 0.5603, 0.4539], ["C", "4e", 0.2807, 0.5712, 0.9363], ["C", "4e", 0.3608, 0.5513, 0.5445], ["C", "4e", 0.371, 0.5771, 0.0303], ["C", "4e", 0.4087, 0.7336, 0.5813], ["O", "4e", 0.0742, 0.2046, 0.5132], ["O", "4e", 0.0842, 0.5906, 0.2884], ["O", "4e", 0.1022, 0.5775, 0.729], ["F", "4e", 0.4968, 0.7262, 0.6726]], "relaxed_in": "r²SCAN+rVV10", "starting_structure": "a measured one from the Crystallography Open Database"}}, "values": {"exfoliation_energy_meV_per_Å2": 13.7, "exfoliation_energy_meV_per_atom": 9, "exfoliation_energy_without_relaxing_the_layer_meV_per_Å2": 16.7, "layer_band_gap_eV": 2.26, "layer_gap_is_direct": null, "layer_least_direct_gap_within_one_spin_eV": 2.28, "layer_least_direct_gap_at": "Γ", "layer_band_gap_hse06_eV": 3.9, "layer_ionisation_energy_eV": 5.18, "layer_electron_affinity_eV": 2.92, "layer_magnetic_order": "ferrimagnetic", "layer_net_moment_μB_per_formula_unit": 0.0, "layer_thickness_between_outermost_nuclei_Å": 14.42, "layer_strain_when_freed_percent": {"least": -3.1, "greatest": 4.3}, "layer_spacing_in_the_crystal_Å": 14.14, "shortest_contact_between_layers_Å": 2.45}, "ground_state": {"method": "r²SCAN+rVV10", "program": "dft", "energy_above_hull_meV_per_atom": 206, "magnetic_order": "antiferromagnetic"}, "notes_on_the_results": {"notes": ["The layer changes its shape when it's freed, with atoms moving by up to 1.7 Å.", "The layer's gap comes out indirect, with its valence top at X and its conduction bottom at Γ, but by under 0.1 eV, too little for the method to settle.", "In HSE06, by the DFT code, at the same positions and without spin–orbit coupling, the layer's gap is 3.90 eV. The crystal's gap in HSE06 is 3.71 eV."]}, "run_times": {"this_property": ["r²SCAN+rVV10 single point, 9 runs (70 atoms, spin-polarised): from 29 s (32 k-points) to 43 s (16 k-points, cell with vacuum) on 16 vCPUs (AMD EPYC), summing to 5.1 min.", "r²SCAN+rVV10 relaxation in a fixed cell, 9 runs (70 atoms, spin-polarised): from 70 s (16 k-points, cell with vacuum, 6 steps) to 3.3 min (16 k-points, cell with vacuum, 17 steps) on 16 vCPUs (AMD EPYC), summing to 19 min.", "r²SCAN+rVV10 single point with band energies, 2 runs (70 atoms, 16 k-points, spin-polarised, cell with vacuum): 70 s (bands at 28 k-points) and 98 s (bands at 40 k-points) on 16 vCPUs (AMD EPYC).", "HSE06 single point with band energies (70 atoms, 9 k-points, bands at 4 k-points, spin-polarised, cell with vacuum): 1.9 min on 32 vCPUs (AMD EPYC).", "HSE06 single point (70 atoms, 12 k-points, spin-polarised): 46 s on 32 vCPUs (AMD EPYC).", "Together these used 8.4 vCPU-hours."]}}